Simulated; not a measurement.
{"material": "amorphous SiO₂/largely crystalline HfO₂ with an oxide layer of 50% Ba and 50% Bi", "family": "dipole layers between amorphous silica and largely crystalline hafnia", "design": {"dopant": "Ba", "codopant": "Bi", "share": 50}, "added_cations_1e14_per_cm2": {"Ba": 3.63, "Bi": 3.63}, "method": "Learned potentials made this structure. NEP89 quenched the two films, and PET-MAD relaxed them, and then, with every mass set to 25 u, melted the middle of the stack at 5000 K, held it at 3200 K for 4.5 ps, cooled it to 1400 K in 9 ps and then to 100 K, and relaxed it. r²SCAN at 500 eV (PAW, Γ point, dipole correction) then relaxed it for up to 12 steps, towards 0.12 eV/Å. Atoms tagged 0 stayed where the potentials put them, and those tagged 2 moved as one body. The undoped stacks' and crystalline oxides' values were calculated beforehand in the DFT code, with the same PAW files. A threshold shift is the vacuum step of a blank, which is the same stack with a layer of HfO₂, less this stack's.", "check_against_measurements": "This method missed its check: for six elements, differences between mean shifts were 0.32 V off, where 0.25 was allowed and predicting no change gives 0.44. That supports a large change's direction, and not its size. The other quantities are unchecked. No measured shift was compared for Ba. No measured shift was compared for Bi.", "limits": "There is no silicon channel, gate metal or fixed charge, and the layer was put at the interface by hand. The potentials have no explicit long-range electrostatics. PET-MAD's energies favour large dipoles more than r²SCAN's do, so it probably exaggerates differences between layers. The slab's free faces can set its gap. The melt's height is fixed by an assumed volume for each oxide, which the added thickness mostly repeats.", "note": "This is one small glass. Its step scatters from glass to glass by 0.6 to 1.2 V, depending on the layer, so only the mean of many is a prediction. A state's shares are as the DFT code divides it among the atoms, and another division would give other shares.", "zero_of_the_shifts": "The blank only adds HfO₂ to HfO₂, which should shift nothing, yet its vacuum step lies 0.26 ± 0.05 V from that of the stack with no layer, for an unknown cause. So the zero of these shifts is unsure by about that much, and those from the blank were mostly more negative than the measured ones.", "threshold_shift_of_all_cells_V": {"mean": -1.156, "standard_error": 0.077, "cells": 127, "mean_from_the_stack_with_no_layer": -0.893}, "r2SCAN": {"vacuum_step_hafnia_less_silica_eV": -0.307, "slab_gap_eV": 3.505, "highest_filled_state_shares": {"O": 0.85, "Si": 0.0, "Hf": 0.04, "Ba": 0.01, "Bi": 0.1}, "lowest_empty_state_shares": {"O": 0.46, "Si": 0.03, "Hf": 0.01, "Ba": 0.01, "Bi": 0.5}, "threshold_shift_V": -1.155, "largest_force_left_eV_per_angstrom": 0.09, "dopants": {"Ba": {"effective_coordination_number": 5.72, "oxygen_bond_angstrom": 2.73, "share_of_its_oxygens_on_Si": 0.55, "share_of_its_oxygens_on_Hf": 0.64}, "Bi": {"effective_coordination_number": 3.56, "oxygen_bond_angstrom": 2.182, "share_of_its_oxygens_on_Si": 0.53, "share_of_its_oxygens_on_Hf": 0.53}}, "Si_O_Si_bridges": 40, "oxygens_on_one_Si": 16, "O_O_bonds": 0}, "structure_from_the_learned_potentials": {"cell_angstrom": [10.5, 10.5, 30.0], "elements": "O Si O O O O O O O O O O O Si Si Si O O Si Si O O O O Si Si O Si Si O Si O Si O O O O Si O Si Si O O O Si O O O O O Si O O O O O O O Si O Si O Si O O Si Si Si Si O O O Hf O O Hf Hf O O O O O O O O O O O O Hf O O O Hf O Hf O O O O O O Hf O Hf O O Hf Hf Hf O O Hf O O O Hf Hf O O O O Hf O Hf Hf O Hf O Hf O Hf O O Hf Hf O O O Hf O O O Hf Ba O O Bi O O O Ba O O Ba Ba O Bi Bi O O Bi", "tags": "011001110001000011001101111100011001001110000010100101100001111000110011111211222221112122211112112122211122112122221122112121221122211222111212111111111111111111", "positions_angstrom": [[9.02, 7.674, 6.242], [8.218, 7.345, 12.294], [3.274, 5.432, 10.564], [6.569, 7.898, 8.851], [5.704, 0.952, 7.893], [5.559, 7.116, 15.045], [7.045, 6.335, 12.651], [2.911, 1.416, 10.145], [7.184, 9.766, 6.304], [5.627, 4.313, 5.675], [6.888, 3.154, 7.56], [0.844, 4.595, 12.541], [9.786, 10.264, 6.201], [10.114, 6.482, 6.58], [3.222, 9.884, 6.522], [6.782, 3.162, 5.932], [3.291, 2.329, 17.103], [0.601, 1.86, 17.361], [4.653, 4.762, 6.941], [9.652, 3.538, 6.216], [5.643, 6.214, 10.529], [0.929, 8.743, 12.582], [3.261, 10.345, 8.074], [6.103, 2.407, 9.918], [4.554, 5.62, 11.581], [2.384, 6.697, 10.091], [1.436, 9.829, 10.163], [1.888, 1.892, 16.388], [9.175, 4.836, 8.838], [6.327, 1.685, 5.441], [5.993, 0.391, 6.369], [6.917, 10.245, 10.087], [2.061, 9.146, 11.494], [0.166, 2.249, 6.074], [3.303, 5.57, 6.517], [9.538, 6.366, 12.343], [5.41, 5.811, 7.907], [2.508, 6.942, 6.934], [2.994, 7.977, 10.887], [6.469, 1.102, 10.907], [7.634, 8.908, 9.515], [2.224, 7.022, 8.526], [3.272, 8.268, 6.441], [9.987, 6.098, 8.172], [8.67, 9.215, 6.732], [1.891, 0.118, 5.9], [8.285, 8.09, 10.785], [4.352, 3.371, 7.778], [8.236, 5.877, 15.283], [10.084, 5.055, 5.769], [0.534, 0.724, 6.604], [9.756, 4.501, 10.332], [1.067, 7.062, 6.222], [2.869, 10.302, 12.296], [5.145, 4.224, 12.147], [8.748, 9.251, 8.354], [8.274, 3.358, 5.36], [9.363, 3.619, 7.799], [5.638, 2.512, 8.366], [5.061, 0.946, 11.694], [6.814, 6.432, 15.918], [4.144, 6.528, 12.852], [0.036, 5.436, 11.45], [4.597, 10.316, 5.801], [0.81, 0.624, 8.233], [6.348, 6.304, 9.107], [3.458, 1.245, 11.726], [4.029, 6.987, 14.424], [2.168, 0.381, 9.123], [7.698, 5.417, 9.102], [8.385, 8.656, 13.271], [0.887, 6.49, 10.605], [1.492, 9.458, 14.558], [10.236, 0.24, 14.09], [9.074, 8.812, 18.799], [2.001, 0.818, 24.207], [1.873, 9.994, 20.419], [0.239, 8.87, 21.064], [3.75, 7.217, 24.639], [3.749, 10.024, 24.58], [7.248, 10.026, 24.587], [7.251, 1.968, 24.638], [3.75, 4.775, 24.585], [7.268, 8.821, 20.956], [7.583, 0.769, 20.046], [7.237, 3.617, 20.895], [8.99, 4.822, 22.631], [2.115, 0.473, 15.644], [8.999, 7.543, 22.824], [8.999, 0.821, 24.21], [5.498, 10.07, 22.626], [5.206, 1.321, 19.433], [5.88, 9.097, 18.776], [5.644, 10.122, 20.395], [5.46, 3.788, 18.932], [2.0, 6.069, 24.212], [9.064, 3.324, 19.084], [5.597, 6.409, 18.853], [8.989, 10.07, 22.625], [1.966, 3.918, 18.957], [7.248, 4.777, 24.593], [5.499, 4.821, 22.63], [5.501, 0.82, 24.211], [7.467, 2.322, 17.11], [5.418, 5.188, 20.442], [1.748, 8.815, 18.841], [3.75, 1.965, 24.637], [0.251, 3.406, 23.112], [0.441, 2.477, 19.278], [2.035, 5.087, 20.609], [1.998, 4.817, 22.629], [8.743, 6.085, 18.728], [3.752, 8.655, 23.109], [2.001, 2.291, 22.82], [5.5, 7.542, 22.826], [1.997, 10.066, 22.624], [7.21, 7.469, 19.098], [8.932, 4.937, 20.427], [0.248, 10.025, 24.577], [0.251, 7.217, 24.637], [2.342, 1.337, 19.716], [10.473, 0.757, 20.152], [0.25, 8.654, 23.107], [6.263, 4.975, 16.407], [7.25, 3.411, 23.114], [9.038, 9.938, 20.528], [7.251, 7.219, 24.64], [3.751, 3.406, 23.111], [0.268, 3.669, 21.018], [7.074, 2.483, 19.095], [0.252, 1.966, 24.636], [8.999, 6.071, 24.215], [5.502, 2.293, 22.825], [9.576, 3.532, 14.732], [7.869, 3.786, 15.761], [5.501, 6.07, 24.215], [9.0, 2.294, 22.823], [0.249, 4.775, 24.582], [3.78, 9.353, 20.857], [3.726, 2.665, 19.073], [3.739, 3.647, 20.964], [2.0, 7.54, 22.822], [0.342, 6.153, 20.238], [7.25, 8.66, 23.111], [3.923, 7.833, 17.71], [2.931, 2.354, 12.724], [3.176, 5.92, 15.275], [9.402, 10.22, 12.24], [3.23, 8.401, 14.574], [1.686, 3.035, 15.201], [7.254, 6.15, 20.756], [4.279, 3.607, 14.842], [0.378, 8.422, 15.724], [3.607, 6.207, 20.445], [0.414, 5.888, 14.879], [8.664, 9.772, 16.213], [7.216, 7.628, 16.942], [0.134, 7.342, 18.436], [7.242, 4.144, 12.341], [6.799, 3.33, 14.194], [7.698, 1.423, 11.897], [0.598, 2.594, 13.455]]}, "structure_after_r2SCAN": {"cell_angstrom": [10.5, 10.5, 30.0], "elements": "O Si O O O O O O O O O O O Si Si Si O O Si Si O O O O Si Si O Si Si O Si O Si O O O O Si O Si Si O O O Si O O O O O Si O O O O O O O Si O Si O Si O O Si Si Si Si O O O Hf O O Hf Hf O O O O O O O O O O O O Hf O O O Hf O Hf O O O O O O Hf O Hf O O Hf Hf Hf O O Hf O O O Hf Hf O O O O Hf O Hf Hf O Hf O Hf O Hf O O Hf Hf O O O Hf O O O Hf Ba O O Bi O O O Ba O O Ba Ba O Bi Bi O O Bi", "tags": "011001110001000011001101111100011001001110000010100101100001111000110011111211222221112122211112112122211122112122221122112121221122211222111212111111111111111111", "positions_angstrom": [[9.02, 7.674, 6.242], [8.209, 7.336, 12.275], [3.248, 5.412, 10.536], [6.569, 7.898, 8.851], [5.704, 0.952, 7.893], [5.562, 7.213, 14.931], [7.034, 6.312, 12.592], [2.9, 1.433, 10.121], [7.184, 9.766, 6.304], [5.627, 4.313, 5.675], [6.888, 3.154, 7.56], [0.902, 4.648, 12.492], [9.786, 10.264, 6.201], [10.114, 6.482, 6.58], [3.222, 9.884, 6.522], [6.782, 3.162, 5.932], [3.317, 2.433, 16.923], [0.627, 1.972, 17.2], [4.653, 4.762, 6.941], [9.652, 3.538, 6.216], [5.603, 6.243, 10.504], [0.896, 8.753, 12.532], [3.261, 10.345, 8.074], [6.121, 2.392, 9.909], [4.544, 5.578, 11.538], [2.385, 6.703, 10.091], [1.453, 9.806, 10.13], [1.908, 1.998, 16.227], [9.175, 4.836, 8.838], [6.327, 1.685, 5.441], [5.993, 0.391, 6.369], [6.933, 10.231, 10.082], [2.059, 9.142, 11.478], [0.166, 2.249, 6.074], [3.303, 5.57, 6.517], [9.532, 6.364, 12.327], [5.41, 5.811, 7.907], [2.508, 6.942, 6.934], [3.008, 7.968, 10.905], [6.467, 1.081, 10.895], [7.642, 8.893, 9.512], [2.224, 7.022, 8.526], [3.272, 8.268, 6.441], [9.987, 6.098, 8.172], [8.67, 9.215, 6.732], [1.891, 0.118, 5.9], [8.298, 8.054, 10.755], [4.352, 3.371, 7.778], [8.254, 5.942, 15.122], [10.084, 5.055, 5.769], [0.534, 0.724, 6.604], [9.776, 4.507, 10.321], [1.067, 7.062, 6.222], [2.836, 10.33, 12.262], [5.181, 4.178, 12.022], [8.748, 9.251, 8.354], [8.274, 3.358, 5.36], [9.363, 3.619, 7.799], [5.638, 2.512, 8.366], [5.051, 0.906, 11.653], [6.848, 6.525, 15.769], [4.111, 6.408, 12.853], [0.046, 5.47, 11.428], [4.597, 10.316, 5.801], [0.81, 0.624, 8.233], [6.348, 6.304, 9.107], [3.458, 1.256, 11.696], [4.017, 7.038, 14.377], [2.168, 0.381, 9.123], [7.698, 5.417, 9.102], [8.354, 8.668, 13.219], [0.874, 6.536, 10.58], [1.463, 9.523, 14.479], [10.22, 0.288, 13.971], [9.124, 9.005, 18.596], [2.064, 1.004, 24.006], [1.93, 10.196, 20.239], [0.294, 9.045, 20.852], [3.813, 7.403, 24.438], [3.812, 10.21, 24.378], [7.311, 10.212, 24.386], [7.314, 2.154, 24.436], [3.813, 4.961, 24.384], [7.336, 8.985, 20.754], [7.621, 0.937, 19.891], [7.29, 3.791, 20.704], [9.053, 5.007, 22.43], [2.122, 0.589, 15.465], [9.062, 7.729, 22.622], [9.062, 1.007, 24.008], [5.562, 10.255, 22.425], [5.249, 1.482, 19.242], [5.964, 9.259, 18.568], [5.71, 10.282, 20.189], [5.515, 3.944, 18.739], [2.063, 6.255, 24.01], [9.113, 3.506, 18.887], [5.701, 6.549, 18.654], [9.052, 10.256, 22.424], [2.012, 4.088, 18.745], [7.311, 4.963, 24.392], [5.562, 5.007, 22.429], [5.564, 1.006, 24.01], [7.53, 2.396, 16.965], [5.487, 5.342, 20.244], [1.798, 9.072, 18.628], [3.813, 2.151, 24.436], [0.314, 3.592, 22.91], [0.485, 2.653, 19.1], [2.092, 5.26, 20.407], [2.061, 5.003, 22.428], [8.841, 6.269, 18.547], [3.815, 8.841, 22.907], [2.064, 2.476, 22.619], [5.563, 7.728, 22.625], [2.06, 10.252, 22.423], [7.296, 7.628, 18.92], [9.008, 5.114, 20.234], [0.311, 10.211, 24.376], [0.314, 7.403, 24.436], [2.393, 1.541, 19.561], [10.529, 0.94, 19.982], [0.314, 8.84, 22.906], [6.296, 5.064, 16.261], [7.313, 3.597, 22.913], [9.098, 10.119, 20.344], [7.314, 7.405, 24.439], [3.814, 3.592, 22.91], [0.33, 3.848, 20.815], [7.115, 2.637, 18.945], [0.315, 2.152, 24.435], [9.062, 6.257, 24.013], [5.565, 2.479, 22.624], [9.541, 3.596, 14.52], [7.869, 3.86, 15.627], [5.564, 6.256, 24.014], [9.063, 2.48, 22.622], [0.312, 4.961, 24.381], [3.839, 9.524, 20.637], [3.775, 2.831, 18.884], [3.796, 3.834, 20.759], [2.063, 7.726, 22.621], [0.408, 6.348, 20.091], [7.313, 8.846, 22.91], [3.952, 7.944, 17.646], [2.952, 2.391, 12.666], [3.189, 6.022, 15.31], [9.376, 10.214, 12.159], [3.192, 8.441, 14.412], [1.663, 3.155, 15.061], [7.328, 6.319, 20.571], [4.267, 3.73, 14.702], [0.368, 8.517, 15.66], [3.656, 6.381, 20.165], [0.44, 5.919, 14.871], [8.557, 9.96, 16.092], [7.282, 7.736, 16.756], [0.22, 7.571, 18.289], [7.277, 4.138, 12.277], [6.776, 3.318, 14.108], [7.69, 1.4, 11.896], [0.598, 2.649, 13.333]]}, "run_times": ["melt and quench of 2 cells with the learned potential PET-MAD, 64 runs (162 atoms): 2,281 to 5,493 s each on 4 vCPUs (AMD EPYC, Intel Xeon).", "r²SCAN relaxation, 128 runs (162 atoms): 98 to 1,058 s each on 16 vCPUs (AMD EPYC, Intel Xeon).", "HSE06 single point, 4 runs (162 atoms): 398 to 1,083 s each on 16 vCPUs (AMD EPYC, Intel Xeon)."]}